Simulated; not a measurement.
{"formula": "C12H13NO3S", "space_group": "P2_1", "property": "Bader charges", "method": {"name": "r²SCAN+rVV10, with Bader's analysis of the density", "program": "our DFT code", "known_error": "In our tests on over 100 crystals, our DFT code's and VASP's mean charges of an element differed by 0.01 e in the median, and by about 0.3 e at most, in perchlorates, where our DFT code's match a calculation with all the electrons."}, "notes": ["Sites are numbered by element in the order of the structure's list, and are given only where an element's atoms differ by 0.05 e or more.", "A Bader charge is not an oxidation state: in a salt it's usually smaller, and in an alloy it also counts how the atoms share the space.", "Our own script averages the atoms' charges, and gives any maximum of the density on a bond between two like atoms of a non-metal or metalloid to those atoms.", "The remaining notes are on the crystal's structure and ground state.", "In a crystal of molecules, the gap in r²SCAN+rVV10 was typically 35 to 45% narrower than by G₀W₀ in our tests."], "values": {"mean_charges_e": {"C": 0.3, "H": 0.09, "O": -1.2, "N": -1.32, "S": 0.13}, "charges_of_unlike_sites_e": {"C1": -0.01, "C2": -0.02, "C3": -0.05, "C4": -0.16, "C5": 2.15, "C6": -0.04, "C7": 0.94, "C8": -0.01, "C9": 0.4, "C10": 0.46, "C11": -0.02, "C12": -0.01, "H1": 0.09, "H2": 0.54, "H3": 0.05, "H4": 0.04, "H5": 0.07, "H6": 0.08, "H7": 0.04, "H8": 0.02, "H9": 0.02, "H10": 0.01, "H11": 0.04, "H12": 0.11, "H13": 0.04, "O1": -1.28, "O2": -1.19, "O3": -1.12}, "mean_basin_volumes_Å3": {"C": 9.2, "H": 6.3, "O": 16.9, "N": 14.1, "S": 26.6}}, "structure": {"cell": {"a": 5.144, "b": 5.63, "c": 20.385, "beta": 93.77}, "sites": [["C", "2a", 0.0386, 0.0097, 0.3067], ["C", "2a", 0.0855, 0.2947, 0.395], ["C", "2a", 0.0957, 0.6683, 0.571], ["C", "2a", 0.154, 0.214, 0.334], ["C", "2a", 0.1546, 0.7784, 0.0857], ["C", "2a", 0.1423, 0.3861, 0.6593], ["C", "2a", 0.2026, 0.5, 0.2282], ["C", "2a", 0.2121, 0.4628, 0.5976], ["C", "2a", 0.3308, 0.4082, 0.1152], ["C", "2a", 0.3632, 0.5886, 0.1733], ["C", "2a", 0.4103, 0.3256, 0.5624], ["C", "2a", 0.4156, 0.8037, 0.9049], ["H", "2a", 0.0898, 0.95, 0.2587], ["H", "2a", 0.1187, 0.4956, 0.0216], ["H", "2a", 0.1728, 0.4556, 0.4157], ["H", "2a", 0.1463, 0.7312, 0.5231], ["H", "2a", 0.1992, 0.2644, 0.1272], ["H", "2a", 0.2289, 0.226, 0.6807], ["H", "2a", 0.3227, 0.6993, 0.8648], ["H", "2a", 0.2818, 0.9433, 0.9183], ["H", "2a", 0.3636, 0.1362, 0.5619], ["H", "2a", 0.4211, 0.3854, 0.5118], ["H", "2a", 0.3963, 0.8454, 0.4124], ["H", "2a", 0.4329, 0.1149, 0.8101], ["H", "2a", 0.4524, 0.6859, 0.947], ["O", "2a", 0.0418, 0.9419, 0.0567], ["O", "2a", 0.0321, 0.0137, 0.7743], ["O", "2a", 0.2571, 0.8088, 0.1488], ["N", "2a", 0.2027, 0.5586, 0.0652], ["S", "2a", 0.3979, 0.3582, 0.2915]], "relaxed_in": "r²SCAN+rVV10", "starting_structure": "a measured one from the Crystallography Open Database"}, "ground_state": {"method": "r²SCAN+rVV10", "program": "our DFT code", "energy_above_hull_meV_per_atom": 178, "magnetic_order": "none"}, "notes_on_the_results": {"notes": ["The basins leave out 4% of the cell, where the density is under 0.001 electrons per bohr³."]}, "run_times": {"this_property": ["Our DFT code, r²SCAN+rVV10 single point with Bader charges (60 atoms, 84 k-points): 39 s on 16 vCPUs (Intel Xeon)."]}}